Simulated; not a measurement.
{"formula": "La2MgRh3P4", "space_group": "P-4m2", "property": "plasma frequency and Fermi velocity", "method": {"name": "r²SCAN", "program": "The DFT code and BoltzTraP2 26.3.1", "known_error": "In our tests on 28 metals, its plasma frequencies missed the measured ones by 13% in the median and were mostly too high, most of all in the magnets Fe and FeSn, at 1.7 and 2.6 times the measured."}, "notes": ["BoltzTraP2 interpolated the bands from 288 irreducible k-points. The sums over the Fermi surface are at 300 K, without spin–orbit coupling. The plasma frequency is Drude's, unscreened. All electrons are taken to have one mean free path λ, which isn't calculated. Correlations that make electrons heavier are left out."], "structure": {"cell": {"a": 4.23, "c": 9.902}, "sites": [["La", "2g", 0, 0.5, 0.2645], ["Mg", "1a", 0, 0, 0], ["Rh", "1b", 0.5, 0.5, 0], ["Rh", "2g", 0, 0.5, 0.6044], ["P", "1c", 0.5, 0.5, 0.5], ["P", "1d", 0, 0, 0.5], ["P", "2g", 0, 0.5, 0.8536]], "relaxed_in": "r²SCAN", "starting_structure": "a calculated one from the Alexandria database"}, "values": {"plasma_frequency_eV": 3.94, "rms_fermi_velocity_1e5_m_per_s": 5.59, "resistivity_times_mean_free_path_1e-16_ohm_m2": 18.5, "lowest_plasma_frequency_eV": 2.5, "highest_plasma_frequency_eV": 4.49, "resistivity_times_mean_free_path_along_best_axis_1e-16_ohm_m2": 14.5, "resistivity_times_mean_free_path_along_worst_axis_1e-16_ohm_m2": 41.3}, "ground_state": {"method": "r²SCAN", "program": "dft", "energy_above_hull_meV_per_atom": 49, "magnetic_order": "none"}, "notes_on_the_results": {"notes": ["The plasma frequency is 4.49 eV in the ab plane and 2.50 along c, with a root mean square of 3.94. On their own k-mesh, these sums have 0.34 states per eV and atom at the Fermi level.", "The resistivity times λ is 14.5 × 10⁻¹⁶ Ω m² in the ab plane and 41.3 along c, with a harmonic mean of 18.5."]}, "run_times": {"this_property": ["r²SCAN single point with band energies (10 atoms, 256 k-points, bands at 50 k-points): 28 s on 4 vCPUs (AMD EPYC).", "r²SCAN single point with band energies, 4 runs (10 atoms, 256 k-points): from 10 s (bands at 126 k-points) to 32 s (bands at 320 k-points) on 16 vCPUs (AMD EPYC), summing to 81 s.", "BoltzTraP2, band interpolation and Boltzmann transport, 3 runs (10 atoms, 5 bands): from 3 s (50 irreducible k-points) to 4 s (288 irreducible k-points) on 4 vCPUs (AMD EPYC), summing to 10 s.", "Together these used 24 vCPU-minutes."]}}